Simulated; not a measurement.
{"title": "SiH₂Cl* → SiHCl* + H*, at the two atoms of one dimer (Si–SiH₂Cl and Si–Cl) on Si(001)-2×1, with one P atom in the nearest like top site that isn't bonded to the site", "sort": "decomposition of an adsorbed fragment", "process": "epitaxy on Si from the vapour, or its doping, pretreatment or contamination", "equation": "SiH₂Cl* → SiHCl* + H*", "surface": "Si(001)-2×1, with one P atom in the nearest like top site that isn't bonded to the site: rows of dimers, eight to a cell. It is clean but for the reacting site. The site is the two atoms of one dimer (Si and Si), of which the first bears SiH₂Cl and the second Cl. In the equation, * marks a group on the surface.", "series": [{"series": "decomposition of an adsorbed fragment, as a guest atom changes (reaction: SiH₂Cl* → SiHCl* + H*; crystal: Si; face: (001)-2×1; cover of the other sites: none; other atom's group: Cl; at the two atoms of one dimer (Si–SiH₂Cl and Si–Cl))", "what_changes": "a guest atom", "here": "with one P atom in the nearest like top site that isn't bonded to the site"}, {"series": "decomposition of an adsorbed fragment, as the reaction changes (crystal: Si; face: (001)-2×1; cover of the other sites: none; other atom's group: Cl; a guest atom: with one P atom in the nearest like top site that isn't bonded to the site; at the two atoms of one dimer (Si–SiH₂Cl and Si–Cl))", "what_changes": "the reaction", "here": "SiH₂Cl* → SiHCl* + H*"}], "method": {"slab": "The slab has 7 atomic layers, and was built at the bulk's r²SCAN+rVV10 lattice constants. Its lowest two layers are held, as is the underside's ending of H. The top's reconstruction and cover were chosen, and weren't tested against others. For this record DFT relaxed all but the 64 held atoms of the slab's 149 (Si₁₁₂PH₃₄Cl₂), in a periodic cell of 15.37 by 15.37 Å at 90° (2.36 nm²) that is 25 Å high.", "dft": "Plane-wave PAW DFT in our DFT code, with a cutoff of 510 eV (around which the plane waves fade out), the single k-point (0.25, 0.25), Gaussian smearing of 0.02 eV and a dipole correction. Structures were converged on r²SCAN+rVV10's own forces, to 0.03 eV/Å unless a doubt says otherwise, by our optimiser, in which a learned potential only chooses the next point. Each energy is then a single point with a search for lower electronic states, magnetic ones included. The values in HSE06-D3(BJ), rev-vdW-DF2 and RPBE are such single points on r²SCAN+rVV10's structures, and not those methods' own minima or saddles. RPBE has no dispersion term, so can put a state that dispersion binds, as it does a large adsorbed molecule, far too high.", "search": "Paths were searched with the potential PET-MAD (PET-MAD-S 1.6, learned from r²SCAN without spin), with D3(BJ) added. From 13 choices of reacting atoms it relaxed 99 poses with the bonds half made, tried to climb from 18 of them to saddles, and drove the bonds from 10 other starts, and found 10 paths, repeats included. The choices were of these sorts: the group's H moves to a surface P atom that is two bonds from its site, and its Si atom bonds to a surface Si atom that is bonded to its site; the group's H moves to a surface P atom that is two bonds from its site, and its Si atom bonds to a surface Si atom that is two bonds from its site; the group's H moves to a surface P atom that is two bonds from its site, and its Si atom bonds to a surface Si atom that is three or more bonds from its site; the group's H moves to a surface Si atom that is two bonds from its site, and its Si atom bonds to a surface Si atom that is bonded to its site; the group's H moves to a surface Si atom that is two bonds from its site, and its Si atom bonds to a surface P atom that is two bonds from its site; the group's H moves to a surface Si atom that is two bonds from its site, and its Si atom bonds to a surface Si atom that is three or more bonds from its site; the group's H moves to a surface Si atom that is three or more bonds from its site, and its Si atom bonds to a surface Si atom that is bonded to its site; the group's H moves to a surface Si atom that is three or more bonds from its site, and its Si atom bonds to a surface P atom that is two bonds from its site; and 2 more. 4 of the lowest paths were then tried in DFT. The record gives one that runs downhill from the gas if there is one, and otherwise the lowest, preferring those without side reactions. Each saddle has a negative curvature in DFT, and was followed down on both sides. A lower path, or another reaction altogether, may exist.", "zero_point_terms": "They are harmonic, from the vibrations of 13 atoms at and around the reacting bonds, with all the others held. Each is for r²SCAN+rVV10's own states, and needn't suit a method whose value is between others.", "warnings": "The optimiser's points go through the program's interface for dynamics, which can warn of a trajectory's energy whenever the search jumps to an unrelated structure. A real change of electronic state at a given structure shows against its single point, and is then listed as a doubt."}, "known_errors": ["This sort of step missed our check against measurements. Against a barrier that we estimated from the measured lifetime of SiH₃ on Si(001) and an assumed prefactor, with zero-point terms added and the lowest of our mechanisms, r²SCAN+rVV10 was 0.34 eV too low (36% of its size). On the same structures the error was 0.34 eV (37%) in HSE06-D3(BJ), 0.53 eV (56%) in rev-vdW-DF2, 0.40 eV (43%) in RPBE.", "In 94 random steps of this kind, a second search with two to four times the tries found a path more than 0.1 eV lower, or one with no barrier, in 6, where barriers averaged 1.0 eV. Six slower ones hadn't ended, and neither search can find a mechanism that wasn't among its routes.", "On our structures, mostly of non-metals, VASP's single points repeated 133 of r²SCAN+rVV10's barriers to 0.008 eV on average (1% of their mean size), and 159 reaction energies to 0.012 eV (1%). A finer k-mesh moved such values by under 0.01 eV on average (under 1%), and by 0.17 eV at most.", "Energies are electronic ones, extrapolated to no smearing, with no zero-point, thermal or entropy terms and no spin–orbit coupling. They hold for this slab and coverage, and the slab's size wasn't varied for this case."], "doubts": ["Some of these results are doubtful; see the notes after them."], "reacting_bonds": {"site_and_mechanism": "the group's H moves to a surface Si atom that is three or more bonds from its site, and its Si atom bonds to a surface Si atom that is two bonds from its site", "bonds_to_form": ["H149–Si10", "Si146–Si15"], "bonds_to_break": ["Si146–H149"]}, "outcome": "Two saddles were found on the path.", "values": [{"quantity": "barrier", "definition": "The energy of saddle 1 less that of the surface before the step. It's the path's largest rise from a minimum to a later saddle. The path itself starts 0.33 eV above the latter, and no barrier between those two was calculated.", "eV": {"r²SCAN+rVV10": 1.0, "HSE06-D3(BJ)": 1.17, "rev-vdW-DF2": 1.27, "RPBE": 1.29}, "agreement": "The slab's 3 methods with dispersion span 0.27 eV, or 27% of r²SCAN+rVV10's value.", "zero_point_term_to_add_eV": {"r²SCAN+rVV10": -0.1}}, {"quantity": "reverse barrier", "definition": "The energy of saddle 1 less that of the path's end. It's the largest such rise on the way back from the path's end.", "eV": {"r²SCAN+rVV10": 1.6, "HSE06-D3(BJ)": 1.62, "rev-vdW-DF2": 1.53, "RPBE": 1.5}, "agreement": "The slab's 3 methods with dispersion span 0.09 eV, or 6% of r²SCAN+rVV10's value.", "zero_point_term_to_add_eV": {"r²SCAN+rVV10": -0.11}}, {"quantity": "reaction energy", "definition": "The energy of the path's end less that of the surface before the step. It's negative where the step releases energy. The product is the minimum in which this path ends, and may not be the lowest.", "eV": {"r²SCAN+rVV10": -0.6, "HSE06-D3(BJ)": -0.45, "rev-vdW-DF2": -0.26, "RPBE": -0.21}, "agreement": "The slab's 3 methods with dispersion agree on the sign, and span 0.34 eV, or 57% of r²SCAN+rVV10's value. RPBE, without dispersion, has the same sign as r²SCAN+rVV10.", "zero_point_term_to_add_eV": {"r²SCAN+rVV10": 0.01}}, {"quantity": "reaction energy to the lowest product found", "definition": "The same equation's energy, to the lowest product of a separate search over sites and conformers, which was built by rule and relaxed by DFT. No path to that product was calculated. This case's series take this value. Its route or site, before it relaxed: the group's Si atom bridges to a Si atom of the next dimer along the row, and what it loses takes that dimer's other atom. In it Si15 is bonded to Si27, Si16, Si146 and Si31; Si16 is bonded to H148, Si28, Si32 and Si15; Si146 is bonded to H149, Cl147, Si15 and Si11; H148 is bonded to Si16.", "eV": {"r²SCAN+rVV10": -0.89, "HSE06-D3(BJ)": -0.8, "rev-vdW-DF2": -0.74, "RPBE": -0.79}, "agreement": "The slab's 3 methods with dispersion agree on the sign, and span 0.15 eV, or 17% of r²SCAN+rVV10's value. RPBE, without dispersion, has the same sign as r²SCAN+rVV10."}], "rate_constants": {"about": "log₁₀ of rates in s⁻¹ over one saddle at one site, by harmonic transition-state theory. Each takes its method's energies, and r²SCAN+rVV10's quantum vibrations of the atoms that the zero-point terms cover, with those under 50 cm⁻¹ raised to that. The spread is that of the methods with dispersion. It isn't the whole error, since tunnelling, other paths, anharmonic motion and the other atoms' entropy are left out. None is given where a barrier is too low for the theory, or from a molecule that the method binds by under 3kT. They haven't been checked against measurements, and aren't rates of growth or etching.", "tables": [{"of": "From the surface before the step over saddle 1.", "rates": [{"celsius": 400, "log10_per_second": {"r²SCAN+rVV10": 5.8, "HSE06-D3(BJ)": 4.5, "rev-vdW-DF2": 3.8, "RPBE": 3.6}, "spread_in_decades": 2.0}, {"celsius": 600, "log10_per_second": {"r²SCAN+rVV10": 7.4, "HSE06-D3(BJ)": 6.4, "rev-vdW-DF2": 5.9, "RPBE": 5.7}, "spread_in_decades": 1.5}, {"celsius": 800, "log10_per_second": {"r²SCAN+rVV10": 8.4, "HSE06-D3(BJ)": 7.6, "rev-vdW-DF2": 7.2, "RPBE": 7.0}, "spread_in_decades": 1.2}, {"celsius": 1000, "log10_per_second": {"r²SCAN+rVV10": 9.1, "HSE06-D3(BJ)": 8.4, "rev-vdW-DF2": 8.1, "RPBE": 7.9}, "spread_in_decades": 1.0}]}, {"of": "Backwards from the path's end over saddle 1.", "rates": [{"celsius": 400, "log10_per_second": {"r²SCAN+rVV10": 2.4, "HSE06-D3(BJ)": 2.2, "rev-vdW-DF2": 2.9, "RPBE": 3.1}, "spread_in_decades": 0.7}, {"celsius": 600, "log10_per_second": {"r²SCAN+rVV10": 5.0, "HSE06-D3(BJ)": 4.9, "rev-vdW-DF2": 5.5, "RPBE": 5.6}, "spread_in_decades": 0.6}, {"celsius": 800, "log10_per_second": {"r²SCAN+rVV10": 6.7, "HSE06-D3(BJ)": 6.6, "rev-vdW-DF2": 7.1, "RPBE": 7.2}, "spread_in_decades": 0.5}, {"celsius": 1000, "log10_per_second": {"r²SCAN+rVV10": 7.9, "HSE06-D3(BJ)": 7.8, "rev-vdW-DF2": 8.2, "RPBE": 8.2}, "spread_in_decades": 0.4}]}]}, "notes": ["The search met a form of the surface 0.12 eV below the one that it began from, and energies count from the lower. A state that doesn't share that form may be too high by about as much.", "Where two minima follow each other on the path, the saddle between them wasn't located. They can differ in conformation or in bonding.", "HSE06-D3(BJ)'s values are less sure, since the program warned of the surface before the step, saddle 1, saddle 2 and the path's end (dispersion reference change)."], "states": {"about": "All of these are r²SCAN+rVV10's, unless a key names another method. An atom's number is its place in the cell, and a bonded neighbour is any atom within about 1.3 times the sum of the covalent radii, which at a saddle can be a mere contact. Energies count from the surface before the step, with any arriving gas far away. An imaginary wavenumber is from DFT's curvature along a direction that the optimiser's model gave, so its size is a lower limit. Stiff vibrations are the harmonic ones above 1300 cm⁻¹, of the atoms around the reacting bonds alone. Bader's charges are left out where their basins were doubtful, and on a slab with covalent bonds between like atoms, where their signs can mislead. Löwdin's are on another scale, and are too positive by the electrons that their orbitals miss, as their mean shows. Atoms' moments are Hirshfeld's. A slab's gap and edges are those of the whole thin slab at its k-points, surface states and underside included, so they aren't the material's own. Those points omit Γ, so they can overstate even the slab's gap, and serve only to compare states. The dipole is the whole cell's, and is positive where its positive end is on top.", "in_order": [{"state": "the surface before the step", "is": "a minimum", "energy_eV": 0.0, "lengths_Å": {"H149–Si10": 6.17, "Si146–Si15": 4.77, "Si146–H149": 1.48}, "stiff_vibrations_per_cm": [2218, 2238], "bonded_neighbours_Å": {"Si10": "Si26 2.33, Si22 2.33, Si9 2.35", "Si15": "Si16 2.32, Si31 2.34, Si27 2.35", "Si146": "H148 1.48, H149 1.48, Cl147 2.08, Si11 2.33", "H149": "Si146 1.48"}, "loewdin_charges_e": {"Si10": 0.25, "Si15": 0.23, "Si146": 0.65, "H149": -0.06, "mean of all atoms": 0.04}, "moments_muB": {"cell": 1.0, "Si8": 0.57}, "gap_eV": {"r²SCAN+rVV10": 0.64, "HSE06-D3(BJ)": 1.01}, "band_edges_from_the_vacuum_eV": {"r²SCAN+rVV10": {"highest_filled": -5.36, "lowest_empty": -4.72}, "HSE06-D3(BJ)": {"highest_filled": -5.52, "lowest_empty": -4.52}}, "dipole_e_Å": -0.36}, {"state": "the path's start", "is": "a minimum", "energy_eV": 0.33, "lengths_Å": {"H149–Si10": 3.75, "Si146–Si15": 4.51, "Si146–H149": 1.49}}, {"state": "saddle 1", "is": "a saddle", "energy_eV": 1.0, "lengths_Å": {"H149–Si10": 1.64, "Si146–Si15": 4.62, "Si146–H149": 1.98}, "angles_deg": {"Si146–H149–Si10": 152, "H149–Si146–Si15": 107}, "imaginary_wavenumber_per_cm": 786, "stiff_vibrations_per_cm": [2177], "bonded_neighbours_Å": {"Si10": "H149 1.64, Si26 2.34, Si22 2.35, Si9 2.44", "Si15": "Si16 2.31, Si27 2.35, Si31 2.35", "Si146": "H148 1.49, Cl147 2.05, Si11 2.36", "H149": "Si10 1.64"}, "loewdin_charges_e": {"Si10": 0.14, "Si15": 0.03, "Si146": 0.56, "H149": -0.07, "mean of all atoms": 0.04}, "moments_muB": {"cell": 1.0, "Si9": 0.61, "Si8": -0.56, "Si15": -0.47, "Si16": 0.46}, "gap_eV": {"r²SCAN+rVV10": 0.57, "HSE06-D3(BJ)": 0.86}, "dipole_e_Å": -0.32}, {"state": "intermediate 1", "is": "a minimum", "energy_eV": 0.67, "lengths_Å": {"H149–Si10": 1.49, "Si146–Si15": 4.49, "Si146–H149": 3.76}}, {"state": "intermediate 2", "is": "a minimum", "energy_eV": 0.66, "lengths_Å": {"H149–Si10": 1.49, "Si146–Si15": 4.71, "Si146–H149": 3.97}}, {"state": "saddle 2", "is": "a saddle", "energy_eV": 0.7, "lengths_Å": {"H149–Si10": 1.49, "Si146–Si15": 3.96, "Si146–H149": 4.2}, "angles_deg": {"Si146–H149–Si10": 118, "H149–Si146–Si15": 100}, "imaginary_wavenumber_per_cm": 35, "stiff_vibrations_per_cm": [2179, 2192], "bonded_neighbours_Å": {"Si10": "H149 1.49, Si26 2.36, Si22 2.36, Si9 2.39", "Si15": "Si16 2.33, Si27 2.35, Si31 2.38", "Si146": "H148 1.49, Cl147 2.06, Si11 2.34", "H149": "Si10 1.49"}, "loewdin_charges_e": {"Si10": 0.17, "Si15": 0.02, "Si146": 0.48, "H149": -0.03, "mean of all atoms": 0.04}, "moments_muB": {"cell": 1.0, "Si146": -0.58, "Si8": 0.57, "Si9": 0.57, "Si16": -0.49}, "gap_eV": {"r²SCAN+rVV10": 0.69, "HSE06-D3(BJ)": 1.02}, "dipole_e_Å": -0.34}, {"state": "the path's end", "is": "a minimum", "energy_eV": -0.6, "lengths_Å": {"H149–Si10": 1.49, "Si146–Si15": 2.42, "Si146–H149": 4.66}, "stiff_vibrations_per_cm": [2172, 2184], "bonded_neighbours_Å": {"Si10": "H149 1.49, Si22 2.36, Si26 2.36, Si9 2.40", "Si15": "Si27 2.36, Si16 2.39, Si146 2.42, Si31 2.44", "Si146": "H148 1.49, Cl147 2.07, Si15 2.42, Si11 2.42", "H149": "Si10 1.49"}, "loewdin_charges_e": {"Si10": 0.17, "Si15": -0.01, "Si146": 0.57, "H149": -0.03, "mean of all atoms": 0.04}, "moments_muB": {"cell": -1.0, "Si16": -0.57, "Si9": -0.57, "Si8": 0.56}, "gap_eV": {"r²SCAN+rVV10": 0.74, "HSE06-D3(BJ)": 1.08}, "dipole_e_Å": -0.31}]}, "structures": {"about": "Positions in Å of the reacting groups and the atoms that hold them, with the vacuum along +z. The slab is periodic in its plane, so two bonded atoms may be printed a cell apart. The minima and saddles are r²SCAN+rVV10's.", "the path's start": "Si9 0.83 7.69 14.90; Si10 3.14 7.68 14.80; Si11 8.37 7.62 14.98; Si15 8.41 11.54 14.86; Si16 10.72 11.51 14.90; Si22 3.74 5.65 13.81; Si26 3.73 9.72 13.80; Si27 7.78 9.56 13.76; Si31 7.79 13.56 13.82; Si146 7.55 7.77 17.16; Cl147 8.10 6.12 18.26; H148 8.08 8.98 17.83; H149 6.06 7.84 17.14", "saddle 1": "Si9 0.93 7.69 15.01; Si10 3.37 7.69 14.91; Si11 8.19 7.62 14.98; Si15 8.39 11.53 14.85; Si16 10.70 11.51 14.90; Si22 3.76 5.68 13.76; Si26 3.75 9.69 13.75; Si27 7.76 9.57 13.72; Si31 7.78 13.56 13.82; Si146 6.46 7.70 16.58; Cl147 6.33 6.04 17.78; H148 6.45 8.91 17.45; H149 4.56 7.73 16.04", "saddle 2": "Si9 0.80 7.69 14.94; Si10 3.19 7.69 14.98; Si11 8.40 7.66 14.97; Si15 8.38 11.48 14.92; Si16 10.70 11.50 14.90; Si22 3.73 5.71 13.82; Si26 3.73 9.66 13.80; Si27 7.80 9.56 13.71; Si31 7.79 13.52 13.85; Si146 7.74 8.25 17.13; Cl147 6.16 7.11 17.81; H148 8.79 8.19 18.18; H149 3.64 7.71 16.40", "the path's end": "Si9 0.80 7.69 14.94; Si10 3.20 7.68 14.98; Si11 8.40 7.84 14.98; Si15 8.38 11.32 14.99; Si16 10.77 11.45 14.92; Si22 3.72 5.70 13.81; Si26 3.75 9.66 13.81; Si27 7.85 9.59 13.49; Si31 7.77 13.43 13.94; Si146 7.89 9.57 16.59; Cl147 5.87 9.58 17.05; H148 8.61 9.56 17.90; H149 3.65 7.65 16.40"}, "notes_on_the_results": {"doubts": ["In at least one state a bare dimer is flat, with opposed spins, where the clean face's are buckled. ", "The program warned of the lowest product in HSE06-D3(BJ) (dispersion reference change).", "Another proposed path, which might be lower, came to nothing in DFT. The path has a hump, at which no saddle was found.", "The program warned of the electronic state or energy of saddle 1 (changed order)."]}, "run_times": ["relaxations with the learned potential PET-MAD and D3(BJ) (149 atoms): 96 s on 8 vCPUs (AMD EPYC).", "r²SCAN+rVV10 relaxation in our DFT code, with the learned potential PET-MAD choosing the steps, 17 runs (149 atoms): 221 to 1,192 s each on 16 vCPUs (AMD EPYC, Intel Xeon).", "r²SCAN+rVV10 single point in our DFT code, with a search for lower electronic states, 23 runs (149 atoms): 123 to 830 s each on 16 vCPUs (AMD EPYC, Intel Xeon).", "search for the step's paths with the learned potential PET-MAD and D3(BJ) (149 atoms): 5,351 s on 16 vCPUs (AMD EPYC).", "r²SCAN+rVV10 search for saddles and their ends in our DFT code, with the learned potential PET-MAD choosing the steps (149 atoms): 22,715 s on 16 vCPUs (AMD EPYC).", "rev-vdW-DF2 single point in our DFT code, with a search for lower electronic states, 2 runs (149 atoms): 91 to 292 s each on 16 vCPUs (AMD EPYC, Intel Xeon).", "RPBE single point in our DFT code, with a search for lower electronic states, 2 runs (149 atoms): 81 to 281 s each on 16 vCPUs (AMD EPYC, Intel Xeon).", "HSE06-D3(BJ) single point in our DFT code, with a search for lower electronic states, 2 runs (149 atoms): 24 to 30 s each on one H100.", "rev-vdW-DF2 single points on 3 structures in our DFT code, with a search for lower electronic states (149 atoms): 917 s on 16 vCPUs (AMD EPYC).", "RPBE single points on 3 structures in our DFT code, with a search for lower electronic states (149 atoms): 762 s on 16 vCPUs (AMD EPYC).", "HSE06-D3(BJ) single points on 3 structures in our DFT code, with a search for lower electronic states (149 atoms): 73 s on one H200.", "r²SCAN+rVV10 force constants by finite differences in our DFT code, 4 runs (149 atoms): 1,404 to 4,410 s each on 16 vCPUs (AMD EPYC).", "search for the lowest product with the learned potential PET-MAD and D3(BJ) (149 atoms): 311 s on 16 vCPUs (Intel Xeon)."]}